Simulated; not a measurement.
{"material": "amorphous SiO₂/largely crystalline HfO₂ with an oxide layer of 50% Ca and 50% Po", "family": "dipole layers between amorphous silica and largely crystalline hafnia", "design": {"dopant": "Ca", "codopant": "Po", "share": 50}, "added_cations_1e14_per_cm2": {"Ca": 3.63, "Po": 3.63}, "method": "Learned potentials made this structure. NEP89 quenched the two films, and PET-MAD relaxed them, and then, with every mass set to 25 u, melted the middle of the stack at 5000 K, held it at 3200 K for 4.5 ps, cooled it to 1400 K in 9 ps and then to 100 K, and relaxed it. r²SCAN at 500 eV (PAW, Γ point, dipole correction) then relaxed it for up to 12 steps, towards 0.12 eV/Å. Atoms tagged 0 stayed where the potentials put them, and those tagged 2 moved as one body. The undoped stacks' and crystalline oxides' values were calculated beforehand in the DFT code, with the same PAW files. A threshold shift is the vacuum step of a blank, which is the same stack with a layer of HfO₂, less this stack's.", "check_against_measurements": "This method missed its check: for six elements, differences between mean shifts were 0.32 V off, where 0.25 was allowed and predicting no change gives 0.44. That supports a large change's direction, and not its size. The other quantities are unchecked. No measured shift was compared for Ca. No measured shift was compared for Po.", "limits": "There is no silicon channel, gate metal or fixed charge, and the layer was put at the interface by hand. The potentials have no explicit long-range electrostatics. PET-MAD's energies favour large dipoles more than r²SCAN's do, so it probably exaggerates differences between layers. The slab's free faces can set its gap. The melt's height is fixed by an assumed volume for each oxide, which the added thickness mostly repeats.", "note": "This is one small glass. Its step scatters from glass to glass by 0.6 to 1.2 V, depending on the layer, so only the mean of many is a prediction. A state's shares are as the DFT code divides it among the atoms, and another division would give other shares.", "zero_of_the_shifts": "The blank only adds HfO₂ to HfO₂, which should shift nothing, yet its vacuum step lies 0.26 ± 0.05 V from that of the stack with no layer, for an unknown cause. So the zero of these shifts is unsure by about that much, and those from the blank were mostly more negative than the measured ones.", "threshold_shift_of_all_cells_V": {"mean": -0.968, "standard_error": 0.074, "cells": 127, "mean_from_the_stack_with_no_layer": -0.707}, "r2SCAN": {"vacuum_step_hafnia_less_silica_eV": 0.476, "slab_gap_eV": 2.58, "highest_filled_state_shares": {"O": 0.95, "Si": 0.0, "Hf": 0.04, "Po": 0.0, "Ca": 0.0}, "lowest_empty_state_shares": {"O": 0.48, "Si": 0.04, "Hf": 0.01, "Po": 0.46, "Ca": 0.02}, "threshold_shift_V": -2.153, "largest_force_left_eV_per_angstrom": 0.086, "dopants": {"Ca": {"effective_coordination_number": 4.74, "oxygen_bond_angstrom": 2.306, "share_of_its_oxygens_on_Si": 0.45, "share_of_its_oxygens_on_Hf": 0.55}, "Po": {"effective_coordination_number": 3.82, "oxygen_bond_angstrom": 2.088, "share_of_its_oxygens_on_Si": 0.59, "share_of_its_oxygens_on_Hf": 0.47}}, "Si_O_Si_bridges": 43, "oxygens_on_one_Si": 11, "O_O_bonds": 0}, "structure_from_the_learned_potentials": {"cell_angstrom": [10.5, 10.5, 29.0], "elements": "O O O O Si O O Si Si Si O O Si O O O O Si Si O O O O O Si Si O Si O O O O O Si Si Si O Si Si Si Si O O O O O O Si O O O O O O O O O O Si Si Si O O Si O O Si O O O Si O O O Hf O O Hf O O O Hf O O Hf O Hf Hf O O O O Hf Hf Hf O O O Hf Hf O O O O O O O Hf Hf Hf Hf O O Hf Hf O O O O Hf O O Hf Hf O Hf O Hf O O O Hf O O O O O O Hf O O O O O Po O Po O O O Ca O Ca Po O O O O Ca O O Ca O Po", "tags": "01001011111001110110111010011010100000000111001001101010000100000110111021211212122221222112111221122222221111111222111112112112121212122222121111111111111111111111", "positions_angstrom": [[6.782, 2.084, 7.361], [9.726, 7.028, 12.889], [2.41, 1.189, 8.158], [6.141, 0.869, 5.121], [1.759, 10.358, 14.534], [6.708, 7.78, 6.389], [5.246, 7.391, 12.064], [9.147, 1.585, 11.676], [10.117, 5.296, 9.63], [5.784, 8.697, 12.868], [2.5, 2.99, 12.012], [4.824, 8.987, 5.242], [7.979, 6.825, 6.808], [5.0, 2.177, 11.768], [4.698, 6.056, 9.858], [10.349, 6.973, 9.986], [10.348, 5.186, 8.043], [2.524, 0.353, 9.542], [8.717, 7.117, 9.655], [9.706, 1.882, 7.763], [1.544, 0.924, 10.674], [7.322, 8.257, 13.273], [8.466, 5.509, 9.739], [5.014, 4.557, 7.558], [5.291, 0.741, 10.961], [10.426, 5.354, 6.427], [1.465, 5.712, 5.976], [1.618, 1.635, 12.13], [2.101, 9.318, 9.229], [2.702, 5.34, 8.253], [0.148, 4.372, 10.782], [10.083, 3.88, 5.871], [8.336, 3.01, 11.756], [9.359, 0.531, 8.598], [7.016, 2.098, 5.748], [4.957, 0.007, 5.849], [5.346, 5.989, 5.299], [6.513, 0.741, 8.218], [1.21, 9.049, 7.881], [5.143, 7.518, 5.909], [9.977, 2.309, 6.217], [5.512, 2.892, 14.987], [8.411, 0.554, 12.696], [1.525, 3.294, 15.236], [9.336, 6.486, 5.932], [7.905, 10.429, 8.236], [3.956, 0.279, 10.227], [2.366, 6.455, 7.126], [0.948, 1.643, 5.882], [8.06, 7.93, 10.874], [6.279, 1.134, 9.764], [7.331, 5.355, 6.997], [6.023, 4.192, 19.746], [8.602, 1.874, 5.408], [3.91, 3.554, 9.779], [1.222, 7.476, 7.672], [6.362, 3.542, 5.348], [3.753, 7.246, 6.772], [2.174, 0.802, 6.562], [4.19, 6.346, 11.408], [5.979, 4.816, 6.278], [10.334, 9.829, 8.157], [5.356, 10.391, 7.447], [4.13, 4.898, 8.874], [1.809, 9.721, 6.534], [2.699, 6.752, 11.603], [3.905, 3.387, 11.382], [3.577, 0.885, 5.742], [9.341, 0.944, 10.189], [4.479, 4.766, 12.07], [8.21, 7.236, 12.38], [8.545, 7.534, 8.127], [7.622, 5.589, 22.052], [0.775, 1.579, 18.096], [2.37, 6.708, 22.349], [2.26, 9.499, 19.978], [0.641, 6.848, 18.22], [9.372, 1.456, 22.35], [9.384, 9.284, 19.25], [7.62, 8.115, 21.86], [0.974, 4.132, 17.975], [4.12, 4.124, 23.449], [4.112, 2.868, 21.866], [5.87, 8.08, 23.812], [2.37, 1.459, 22.35], [8.896, 1.7, 15.423], [5.872, 6.706, 22.344], [4.119, 9.373, 23.447], [2.373, 5.274, 23.879], [4.117, 9.768, 18.239], [2.43, 6.18, 16.398], [0.617, 8.114, 21.863], [7.787, 8.189, 19.736], [2.415, 0.354, 18.493], [4.127, 3.114, 19.727], [5.873, 5.272, 23.873], [0.618, 2.865, 21.868], [1.386, 9.166, 17.618], [5.73, 0.574, 18.354], [5.871, 1.457, 22.349], [9.371, 2.829, 23.821], [2.368, 8.081, 23.818], [5.87, 0.021, 23.876], [2.371, 0.023, 23.877], [4.12, 0.342, 22.057], [7.62, 2.864, 21.865], [4.009, 4.453, 18.105], [5.787, 5.749, 18.475], [7.76, 2.84, 19.79], [0.604, 2.966, 19.687], [4.155, 8.346, 19.724], [0.557, 0.51, 15.488], [7.225, 2.082, 17.954], [0.62, 9.37, 23.448], [7.621, 9.369, 23.446], [9.371, 0.019, 23.877], [6.527, 4.771, 16.891], [4.125, 6.954, 18.312], [5.812, 7.004, 20.259], [0.213, 2.613, 16.416], [9.434, 6.949, 20.28], [7.621, 0.34, 22.059], [2.363, 5.617, 18.594], [7.378, 3.185, 16.138], [9.37, 8.078, 23.815], [0.54, 8.301, 19.693], [2.363, 4.193, 20.078], [7.622, 4.123, 23.445], [5.811, 1.654, 20.187], [9.37, 5.272, 23.875], [9.296, 4.072, 19.661], [0.621, 4.121, 23.452], [2.38, 1.661, 20.171], [5.869, 2.832, 23.817], [4.033, 1.776, 18.178], [0.621, 0.338, 22.058], [0.623, 5.587, 22.059], [2.369, 2.832, 23.822], [9.372, 6.706, 22.346], [4.112, 8.117, 21.863], [9.37, 1.664, 20.271], [4.12, 5.591, 22.058], [8.086, 4.012, 14.31], [2.39, 6.956, 20.195], [4.843, 0.688, 14.749], [9.182, 3.85, 16.714], [1.119, 7.694, 16.227], [0.38, 9.834, 13.389], [7.475, 6.923, 18.239], [0.07, 2.006, 12.424], [0.983, 8.034, 11.83], [5.021, 9.079, 14.205], [6.387, 3.752, 12.99], [9.466, 4.526, 12.841], [7.712, 5.662, 12.351], [2.395, 0.709, 13.216], [2.18, 8.77, 14.744], [3.008, 0.503, 15.647], [9.305, 5.571, 18.12], [5.793, 10.058, 11.916], [6.028, 0.368, 16.308], [3.488, 3.99, 15.913], [6.219, 9.485, 19.493], [9.211, 10.391, 14.537]]}, "structure_after_r2SCAN": {"cell_angstrom": [10.5, 10.5, 29.0], "elements": "O O O O Si O O Si Si Si O O Si O O O O Si Si O O O O O Si Si O Si O O O O O Si Si Si O Si Si Si Si O O O O O O Si O O O O O O O O O O Si Si Si O O Si O O Si O O O Si O O O Hf O O Hf O O O Hf O O Hf O Hf Hf O O O O Hf Hf Hf O O O Hf Hf O O O O O O O Hf Hf Hf Hf O O Hf Hf O O O O Hf O O Hf Hf O Hf O Hf O O O Hf O O O O O O Hf O O O O O Po O Po O O O Ca O Ca Po O O O O Ca O O Ca O Po", "tags": "01001011111001110110111010011010100000000111001001101010000100000110111021211212122221222112111221122222221111111222111112112112121212122222121111111111111111111111", "positions_angstrom": [[6.782, 2.084, 7.361], [9.734, 7.021, 12.936], [2.41, 1.189, 8.158], [6.141, 0.869, 5.121], [1.781, 10.264, 14.462], [6.708, 7.78, 6.389], [5.299, 7.351, 11.986], [9.138, 1.575, 11.661], [10.142, 5.29, 9.634], [5.791, 8.646, 12.819], [2.498, 2.988, 12.015], [4.824, 8.987, 5.242], [7.979, 6.825, 6.808], [4.982, 2.151, 11.745], [4.725, 6.045, 9.833], [10.379, 6.956, 9.992], [10.348, 5.186, 8.043], [2.523, 0.348, 9.542], [8.754, 7.113, 9.656], [9.706, 1.882, 7.763], [1.556, 0.951, 10.66], [7.326, 8.242, 13.252], [8.489, 5.505, 9.732], [5.014, 4.557, 7.558], [5.284, 0.718, 10.951], [10.426, 5.354, 6.427], [1.465, 5.712, 5.976], [1.609, 1.632, 12.134], [2.111, 9.32, 9.21], [2.702, 5.34, 8.253], [0.187, 4.34, 10.752], [10.083, 3.88, 5.871], [8.346, 3.012, 11.679], [9.359, 0.531, 8.598], [7.016, 2.098, 5.748], [4.957, 0.007, 5.849], [5.346, 5.989, 5.299], [6.513, 0.741, 8.218], [1.21, 9.049, 7.881], [5.143, 7.518, 5.909], [9.977, 2.309, 6.217], [5.625, 2.686, 14.837], [8.364, 0.568, 12.662], [1.688, 3.139, 15.16], [9.336, 6.486, 5.932], [7.905, 10.429, 8.236], [3.957, 0.246, 10.214], [2.366, 6.455, 7.126], [0.948, 1.643, 5.882], [8.104, 7.93, 10.872], [6.268, 1.132, 9.758], [7.331, 5.355, 6.997], [6.177, 3.943, 19.592], [8.602, 1.874, 5.408], [3.893, 3.552, 9.769], [1.222, 7.476, 7.672], [6.362, 3.542, 5.348], [3.753, 7.246, 6.772], [2.174, 0.802, 6.562], [4.223, 6.308, 11.387], [5.979, 4.816, 6.278], [10.334, 9.829, 8.157], [5.356, 10.391, 7.447], [4.13, 4.898, 8.874], [1.809, 9.721, 6.534], [2.731, 6.696, 11.591], [3.898, 3.368, 11.371], [3.577, 0.885, 5.742], [9.357, 0.932, 10.18], [4.507, 4.736, 12.048], [8.236, 7.222, 12.376], [8.545, 7.534, 8.127], [7.778, 5.321, 21.939], [0.943, 1.403, 17.968], [2.526, 6.44, 22.236], [2.38, 9.258, 19.812], [0.837, 6.687, 18.074], [9.528, 1.188, 22.237], [9.532, 9.015, 19.104], [7.776, 7.847, 21.747], [1.064, 3.954, 17.877], [4.276, 3.856, 23.336], [4.268, 2.599, 21.753], [6.026, 7.812, 23.699], [2.526, 1.191, 22.237], [9.004, 1.669, 15.228], [6.028, 6.438, 22.231], [4.275, 9.105, 23.334], [2.529, 5.006, 23.766], [4.289, 9.549, 18.168], [2.644, 6.003, 16.231], [0.773, 7.846, 21.75], [7.93, 7.925, 19.631], [2.574, 0.141, 18.336], [4.257, 2.86, 19.621], [6.029, 5.004, 23.759], [0.774, 2.597, 21.754], [1.604, 9.001, 17.355], [5.888, 0.348, 18.243], [6.027, 1.189, 22.236], [9.527, 2.561, 23.707], [2.524, 7.813, 23.705], [6.026, -0.247, 23.762], [2.527, -0.245, 23.763], [4.276, 0.074, 21.943], [7.776, 2.596, 21.751], [4.12, 4.225, 18.02], [5.91, 5.524, 18.367], [7.914, 2.591, 19.694], [0.737, 2.717, 19.605], [4.28, 8.104, 19.626], [0.574, 0.356, 15.423], [7.355, 1.895, 17.809], [0.776, 9.102, 23.334], [7.777, 9.101, 23.332], [9.527, -0.249, 23.764], [6.469, 4.604, 16.664], [4.255, 6.735, 18.199], [5.959, 6.775, 20.131], [0.353, 2.514, 16.345], [9.601, 6.69, 20.154], [7.777, 0.072, 21.945], [2.503, 5.392, 18.506], [7.475, 3.053, 16.063], [9.526, 7.81, 23.702], [0.674, 8.07, 19.628], [2.496, 3.959, 19.967], [7.778, 3.855, 23.332], [5.962, 1.4, 20.054], [9.526, 5.004, 23.761], [9.437, 3.824, 19.572], [0.777, 3.853, 23.338], [2.551, 1.417, 20.039], [6.026, 2.564, 23.704], [4.191, 1.552, 18.03], [0.777, 0.07, 21.944], [0.779, 5.319, 21.945], [2.525, 2.563, 23.709], [9.529, 6.438, 22.232], [4.268, 7.849, 21.749], [9.528, 1.409, 20.132], [4.276, 5.323, 21.944], [8.144, 3.988, 14.236], [2.54, 6.716, 20.086], [4.866, 0.533, 14.712], [9.264, 3.741, 16.612], [1.306, 7.48, 16.099], [0.306, 9.908, 13.208], [7.623, 6.64, 18.132], [0.06, 2.029, 12.409], [1.08, 8.005, 12.068], [4.955, 8.969, 14.12], [6.429, 3.704, 12.943], [9.457, 4.491, 12.783], [7.736, 5.656, 12.306], [2.401, 0.686, 13.186], [2.072, 8.637, 14.413], [3.037, 0.272, 15.599], [9.513, 5.384, 18.095], [5.797, 10.032, 11.894], [6.14, 0.147, 16.158], [3.706, 3.901, 15.815], [6.441, 9.256, 19.323], [9.228, 10.34, 14.447]]}, "run_times": ["melt and quench of 2 cells with the learned potential PET-MAD, 64 runs (164 atoms): 1,978 to 8,835 s each on 4 vCPUs (AMD EPYC, Intel Xeon).", "r²SCAN relaxation, 127 runs (164 atoms): 495 to 2,556 s each on 16 vCPUs (AMD EPYC, Intel Xeon).", "HSE06 single point, 4 runs (164 atoms): 1,406 to 2,789 s each on 16 vCPUs (Intel Xeon)."]}